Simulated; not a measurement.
{"material": "amorphous Zr₀.₉Hf₀.₁O₂ on Si", "family": "amorphous insulators on silicon, germanium and other cubic channels", "design": {"channel": "Si", "host": "Zr", "guest": "Hf", "share": 0.1, "nitrogen": 0}, "what": "one periodic stack of amorphous Zr₀.₉Hf₀.₁O₂ and Si(001), with two interfaces", "formula": "Hf4Zr33O90Si88", "method": "A stack is periodic, with two abrupt interfaces on Si(001), and has no native oxide, interlayer, hydrogen or fixed charge. The insulator has just enough extra anions to take the electrons of the faces' cut bonds. The insulator was melted and quenched between the faces by the learned potential PET-MAD, with every mass set to 25 u, under restraints that keep the channel whole, its back bonds free of anions, the anions apart and the film unpolarised. Then r²SCAN relaxed it for up to about eight steps at one k-point, with the channel's inner planes held, and lined up the two sides by the potentials at their atoms. The insulator's edges are medians over 6 cells of the glass alone, which PET-MAD quenched and r²SCAN relaxed. They are from PBE0 with 1/ε∞ of exact exchange, in one snapshot of PET-MAD's zero-point and 300 K vibrations. The channel's edges are HSE06's at r²SCAN's lattice, with the valence edge raised as spin–orbit coupling raises r²SCAN's. The code is our DFT code, but for the channel's lattice and spin–orbit shift and the glass's ε∞, which are VASP's.", "check_against_measurements": {"summary": "This method failed its check, against internal photoemission from one group on 12 channels and photoemission from seven groups on silicon. Between channels, a change in the insulator's conduction edge over the channel's valence edge was 0.68 eV off (root mean square), where 0.5 was allowed and predicting no change gives 0.70. A change of insulator was 0.69 eV off for electrons, against 0.64, and 0.87 for holes, against 0.92. Without silica, both were about twice as far off as predicting no change. Against internal photoemission, the conduction edges of insulators other than silica lay 0.5 eV too low on silicon, on average, and 0.5 eV too high on germanium. Barriers for holes were 0.7 eV too high on average, and Al₂O₃'s and HfO₂'s on silicon 0.9 to 2.3 eV too high. Nine of the alloy channels weren't compared, SiGe among them. The channel's gap, which the barrier for electrons subtracts, is unchecked, as are the density, the permittivity and the bonds.", "properties": {}}, "caveats": ["The potential feels no long-range field, and it sets where the ions near the interface end up, and so the interface's dipole. Melting eight pairs again in r²SCAN moved their mean barriers by up to 0.7 eV, and the standard errors leave that out.", "A stack has a gap if r²SCAN gives it over 0.3 eV at its one k-point. The others are averaged in, and the mean is unsound if they are the majority.", "By our own rule, a cell is partly crystallised if its cations' strongest Bragg peak is over half a perfect crystal's. Glassy ones have 0.15 to 0.4 of it, and some lie between.", "The hybrid's gaps of these glasses can miss those of real films by about 2 eV either way. Silica's is 9.9 eV against a measured 8.9 (Afanas'ev and Stesmans, 2000)."], "why_null": "On silicon, melts by this potential put the conduction edges of Al₂O₃, AlN and ZrO₂ 0.9 to 1.7 eV below those from internal photoemission, so such melts' barriers are left null where the cations are mostly Al or mostly Zr.", "against_photoemission": "This very pair wasn't compared. In the check's ZrO₂ on Si, the insulator's conduction edge over the channel's valence edge is 0.57 eV below the median of 3 series of measurements (whose values span 1.0 eV), and the barrier for holes is 0.30 eV above the median of 3 series of measurements (whose values span 0.6 eV). This design may miss by another amount.", "this_stack": {"electron_barrier_ev": null, "hole_barrier_ev": null, "r2scan_gap_at_one_k_point_ev": 1.221}, "mean_of_all_stacks": {"electron_barrier_ev": null, "hole_barrier_ev": null, "percent_with_a_gap": 100.0}, "partly_crystallised": false, "strongest_bragg_peak_of_the_cations": 0.214, "mean_atom_of_the_channel_faces": {"bonds_to_insulator_anions": 2.062, "bonds_to_insulator_cations": 0.0, "bonds_along_the_face": 0.0, "share_with_under_four_bonds": 0.0}, "largest_force_left_ev_angstrom": 0.092, "quench_ps": 13.8, "structure_from_learned_potential": {"lattice_angstrom": [[10.88, 0.0, 0.0], [0.0, 10.88, 0.0], [0.0, 0.0, 29.955]], "sites_fractional": [["Si", 0.9934, 0.9828, 0.4595], ["Si", 0.28, 0.2659, 0.4563], ["Si", 0.0434, 0.5151, 0.4564], ["Si", 0.2442, 0.7296, 0.4507], ["Si", 0.5304, 0.0325, 0.4548], ["Si", 0.7335, 0.245, 0.4547], ["Si", 0.4817, 0.4782, 0.4541], ["Si", 0.7871, 0.773, 0.4553], ["Si", 0.1372, 0.3715, 0.4094], ["Si", 0.3836, 0.128, 0.4084], ["Si", 0.1327, 0.88, 0.4105], ["Si", 0.3813, 0.6203, 0.4066], ["Si", 0.6259, 0.3775, 0.4075], ["Si", 0.881, 0.1276, 0.4137], ["Si", 0.635, 0.8787, 0.4123], ["Si", 0.886, 0.6201, 0.4123], ["Si", 0.0023, 0.2511, 0.3655], ["Si", 0.254, 0.0034, 0.3641], ["Si", 0.0041, 0.7519, 0.3649], ["Si", 0.2525, 0.4998, 0.362], ["Si", 0.5029, 0.2529, 0.362], ["Si", 0.7553, 0.0048, 0.3649], ["Si", 0.5061, 0.7545, 0.365], ["Si", 0.7545, 0.5043, 0.3647], ["Si", 0.125, 0.125, 0.3178], ["Si", 0.375, 0.375, 0.3178], ["Si", 0.125, 0.625, 0.3178], ["Si", 0.375, 0.875, 0.3178], ["Si", 0.625, 0.125, 0.3178], ["Si", 0.875, 0.375, 0.3178], ["Si", 0.625, 0.625, 0.3178], ["Si", 0.875, 0.875, 0.3178], ["Si", 0.0, 0.0, 0.2724], ["Si", 0.25, 0.25, 0.2724], ["Si", 0.0, 0.5, 0.2724], ["Si", 0.25, 0.75, 0.2724], ["Si", 0.5, 0.0, 0.2724], ["Si", 0.75, 0.25, 0.2724], ["Si", 0.5, 0.5, 0.2724], ["Si", 0.75, 0.75, 0.2724], ["Si", 0.125, 0.375, 0.227], ["Si", 0.375, 0.125, 0.227], ["Si", 0.125, 0.875, 0.227], ["Si", 0.375, 0.625, 0.227], ["Si", 0.625, 0.375, 0.227], ["Si", 0.875, 0.125, 0.227], ["Si", 0.625, 0.875, 0.227], ["Si", 0.875, 0.625, 0.227], ["Si", 0.0, 0.25, 0.1816], ["Si", 0.25, 0.0, 0.1816], ["Si", 0.0, 0.75, 0.1816], ["Si", 0.25, 0.5, 0.1816], ["Si", 0.5, 0.25, 0.1816], ["Si", 0.75, 0.0, 0.1816], ["Si", 0.5, 0.75, 0.1816], ["Si", 0.75, 0.5, 0.1816], ["Si", 0.125, 0.125, 0.1362], ["Si", 0.375, 0.375, 0.1362], ["Si", 0.125, 0.625, 0.1362], ["Si", 0.375, 0.875, 0.1362], ["Si", 0.625, 0.125, 0.1362], ["Si", 0.875, 0.375, 0.1362], ["Si", 0.625, 0.625, 0.1362], ["Si", 0.875, 0.875, 0.1362], ["Si", 0.0024, 0.997, 0.0902], ["Si", 0.2515, 0.2491, 0.0879], ["Si", 0.9999, 0.5005, 0.0873], ["Si", 0.2472, 0.7492, 0.089], ["Si", 0.4949, 0.0062, 0.0894], ["Si", 0.7518, 0.2518, 0.09], ["Si", 0.4996, 0.5029, 0.0917], ["Si", 0.7513, 0.75, 0.0926], ["Si", 0.1264, 0.3738, 0.0409], ["Si", 0.3798, 0.1303, 0.0375], ["Si", 0.1197, 0.8664, 0.0406], ["Si", 0.3776, 0.6269, 0.0452], ["Si", 0.629, 0.3864, 0.0457], ["Si", 0.8915, 0.1373, 0.0473], ["Si", 0.6292, 0.8795, 0.05], ["Si", 0.8709, 0.6329, 0.0431], ["Si", 0.0297, 0.2423, 0.9854], ["Si", 0.225, 0.0124, 0.9976], ["Si", 0.9618, 0.7729, 0.9922], ["Si", 0.2807, 0.4785, 0.9988], ["Si", 0.5014, 0.2873, 0.9945], ["Si", 0.7704, 0.9968, 0.0092], ["Si", 0.519, 0.7473, 0.0038], ["Si", 0.7203, 0.5403, 0.9982], ["O", 0.0418, 0.4567, 0.5061], ["O", 0.8868, 0.5407, 0.5697], ["O", 0.8386, 0.0816, 0.7611], ["O", 0.9923, 0.8064, 0.6271], ["O", 0.7547, 0.7922, 0.9007], ["Zr", 0.6342, 0.632, 0.5448], ["O", 0.7386, 0.7191, 0.5025], ["O", 0.6258, 0.1454, 0.4734], ["O", 0.553, 0.9979, 0.5998], ["O", 0.8424, 0.4681, 0.7534], ["O", 0.8669, 0.8935, 0.9822], ["Hf", 0.5155, 0.3254, 0.7605], ["O", 0.5371, 0.2405, 0.6302], ["O", 0.2, 0.4037, 0.8642], ["Zr", 0.9864, 0.5057, 0.7088], ["O", 0.0462, 0.5817, 0.868], ["Zr", 0.5171, 0.1173, 0.5531], ["Zr", 0.7254, 0.9683, 0.7197], ["Zr", 0.3146, 0.757, 0.5631], ["O", 0.2098, 0.7712, 0.8969], ["Zr", 0.3409, 0.2775, 0.6353], ["O", 0.019, 0.5159, 0.641], ["O", 0.1105, 0.2834, 0.9414], ["O", 0.1796, 0.1838, 0.7775], ["O", 0.3451, 0.381, 0.7836], ["O", 0.3591, 0.6939, 0.7358], ["O", 0.8865, 0.8807, 0.7081], ["O", 0.1981, 0.618, 0.5734], ["Zr", 0.8071, 0.2642, 0.7408], ["Zr", 0.1903, 0.0048, 0.7809], ["O", 0.5638, 0.5017, 0.7795], ["O", 0.1978, 0.2277, 0.6766], ["O", 0.0998, 0.4537, 0.7762], ["Zr", 0.221, 0.3219, 0.7366], ["O", 0.6573, 0.3778, 0.7129], ["O", 0.5073, 0.7509, 0.5649], ["Zr", 0.8659, 0.6131, 0.8942], ["O", 0.2624, 0.976, 0.9454], ["O", 0.1082, 0.9406, 0.7211], ["Hf", 0.4707, 0.8361, 0.7555], ["O", 0.6507, 0.4704, 0.5825], ["O", 0.3844, 0.3705, 0.4709], ["O", 0.9865, 0.3166, 0.7045], ["Zr", 0.6054, 0.4092, 0.6459], ["O", 0.5703, 0.8457, 0.6998], ["O", 0.4625, 0.8316, 0.9639], ["O", 0.0071, 0.9659, 0.805], ["O", 0.6156, 0.6429, 0.9849], ["O", 0.9024, 0.1086, 0.657], ["O", 0.4126, 0.4522, 0.6327], ["Zr", 0.0746, 0.8455, 0.8612], ["Zr", 0.7988, 0.3543, 0.5627], ["Zr", 0.3778, 0.5992, 0.6744], ["Zr", 0.9657, 0.8096, 0.7641], ["O", 0.6795, 0.1392, 0.7006], ["Zr", 0.6987, 0.5708, 0.7368], ["O", 0.9685, 0.7121, 0.942], ["O", 0.0996, 0.0967, 0.982], ["O", 0.969, 0.3009, 0.5785], ["Hf", 0.9044, 0.112, 0.827], ["O", 0.0458, 0.6677, 0.7344], ["O", 0.6937, 0.1839, 0.5651], ["Hf", 0.0138, 0.9556, 0.6634], ["O", 0.5631, 0.5803, 0.6832], ["O", 0.0427, 0.2036, 0.8599], ["O", 0.9111, 0.7572, 0.8341], ["Zr", 0.0811, 0.4765, 0.5712], ["O", 0.9148, 0.2783, 0.7978], ["O", 0.7734, 0.5013, 0.948], ["O", 0.669, 0.2406, 0.7872], ["O", 0.0494, 0.0242, 0.5074], ["Zr", 0.3857, 0.8632, 0.9062], ["Zr", 0.7081, 0.1279, 0.6326], ["Zr", 0.0316, 0.2477, 0.6403], ["O", 0.5186, 0.9619, 0.8708], ["O", 0.6148, 0.9577, 0.7785], ["Zr", 0.603, 0.0861, 0.8301], ["O", 0.5396, 0.5413, 0.4984], ["O", 0.7733, 0.3149, 0.6341], ["O", 0.0994, 0.08, 0.6148], ["O", 0.8895, 0.2549, 0.9617], ["O", 0.7706, 0.9703, 0.8422], ["Zr", 0.3523, 0.3045, 0.8503], ["O", 0.3531, 0.1634, 0.5795], ["O", 0.4834, 0.4134, 0.8707], ["O", 0.3863, 0.3794, 0.9827], ["O", 0.312, 0.7607, 0.4972], ["O", 0.2061, 0.982, 0.8521], ["O", 0.4034, 0.2996, 0.7065], ["O", 0.7087, 0.0467, 0.9623], ["O", 0.8251, 0.5978, 0.6829], ["Zr", 0.2328, 0.5852, 0.8899], ["O", 0.3185, 0.1774, 0.8943], ["Zr", 0.1536, 0.1235, 0.9089], ["O", 0.2331, 0.1982, 0.5008], ["Zr", 0.7133, 0.7924, 0.8294], ["O", 0.389, 0.7471, 0.6368], ["O", 0.8878, 0.8782, 0.4686], ["Zr", 0.2132, 0.615, 0.7707], ["O", 0.1461, 0.7827, 0.7979], ["O", 0.4737, 0.0014, 0.5044], ["O", 0.3155, 0.5959, 0.8253], ["O", 0.7544, 0.1671, 0.8752], ["O", 0.2247, 0.5089, 0.7063], ["Zr", 0.5782, 0.8296, 0.6287], ["Zr", 0.7607, 0.3106, 0.9226], ["O", 0.7832, 0.3248, 0.4969], ["Zr", 0.0247, 0.3889, 0.8394], ["O", 0.3579, 0.9677, 0.7616], ["Zr", 0.8872, 0.6579, 0.6231], ["O", 0.7252, 0.9448, 0.6492], ["O", 0.4587, 0.1885, 0.8103], ["O", 0.5366, 0.7447, 0.8084], ["O", 0.1856, 0.3421, 0.6022], ["O", 0.4254, 0.6798, 0.8934], ["O", 0.2506, 0.9233, 0.566], ["O", 0.6995, 0.6121, 0.8542], ["O", 0.9798, 0.9871, 0.8963], ["O", 0.7694, 0.7394, 0.7649], ["Zr", 0.7994, 0.9625, 0.9133], ["O", 0.2337, 0.5439, 0.9533], ["Zr", 0.5119, 0.5796, 0.8447], ["Zr", 0.1783, 0.0815, 0.5515], ["O", 0.5953, 0.281, 0.9514], ["O", 0.1317, 0.6353, 0.4618], ["O", 0.8679, 0.4224, 0.877], ["O", 0.7117, 0.7154, 0.6064]]}, "structure_after_r2scan": {"lattice_angstrom": [[10.88, 0.0, 0.0], [0.0, 10.88, 0.0], [0.0, 0.0, 29.955]], "sites_fractional": [["Si", 0.985, 0.9808, 0.4585], ["Si", 0.2761, 0.2631, 0.4548], ["Si", 0.0367, 0.5141, 0.4555], ["Si", 0.2367, 0.7265, 0.45], ["Si", 0.5243, 0.0289, 0.4525], ["Si", 0.7258, 0.2411, 0.4535], ["Si", 0.4746, 0.4755, 0.4527], ["Si", 0.7811, 0.7721, 0.4548], ["Si", 0.132, 0.3699, 0.4095], ["Si", 0.3792, 0.1263, 0.4072], ["Si", 0.1275, 0.8789, 0.4108], ["Si", 0.376, 0.6196, 0.4065], ["Si", 0.6215, 0.3768, 0.4073], ["Si", 0.8759, 0.1258, 0.4135], ["Si", 0.6311, 0.8763, 0.4116], ["Si", 0.8808, 0.6194, 0.4126], ["Si", 0.9993, 0.249, 0.3651], ["Si", 0.2504, 0.0004, 0.3636], ["Si", 0.0015, 0.7496, 0.3647], ["Si", 0.2493, 0.4971, 0.3619], ["Si", 0.5008, 0.2512, 0.3615], ["Si", 0.7526, 0.0027, 0.3645], ["Si", 0.5029, 0.7519, 0.3645], ["Si", 0.7521, 0.5025, 0.3644], ["Si", 0.125, 0.125, 0.3178], ["Si", 0.375, 0.375, 0.3178], ["Si", 0.125, 0.625, 0.3178], ["Si", 0.375, 0.875, 0.3178], ["Si", 0.625, 0.125, 0.3178], ["Si", 0.875, 0.375, 0.3178], ["Si", 0.625, 0.625, 0.3178], ["Si", 0.875, 0.875, 0.3178], ["Si", 0.0, 0.0, 0.2724], ["Si", 0.25, 0.25, 0.2724], ["Si", 0.0, 0.5, 0.2724], ["Si", 0.25, 0.75, 0.2724], ["Si", 0.5, 0.0, 0.2724], ["Si", 0.75, 0.25, 0.2724], ["Si", 0.5, 0.5, 0.2724], ["Si", 0.75, 0.75, 0.2724], ["Si", 0.125, 0.375, 0.227], ["Si", 0.375, 0.125, 0.227], ["Si", 0.125, 0.875, 0.227], ["Si", 0.375, 0.625, 0.227], ["Si", 0.625, 0.375, 0.227], ["Si", 0.875, 0.125, 0.227], ["Si", 0.625, 0.875, 0.227], ["Si", 0.875, 0.625, 0.227], ["Si", 0.0, 0.25, 0.1816], ["Si", 0.25, 0.0, 0.1816], ["Si", 0.0, 0.75, 0.1816], ["Si", 0.25, 0.5, 0.1816], ["Si", 0.5, 0.25, 0.1816], ["Si", 0.75, 0.0, 0.1816], ["Si", 0.5, 0.75, 0.1816], ["Si", 0.75, 0.5, 0.1816], ["Si", 0.125, 0.125, 0.1362], ["Si", 0.375, 0.375, 0.1362], ["Si", 0.125, 0.625, 0.1362], ["Si", 0.375, 0.875, 0.1362], ["Si", 0.625, 0.125, 0.1362], ["Si", 0.875, 0.375, 0.1362], ["Si", 0.625, 0.625, 0.1362], ["Si", 0.875, 0.875, 0.1362], ["Si", 0.0017, 0.996, 0.0905], ["Si", 0.2494, 0.2499, 0.0876], ["Si", 0.0001, 0.4994, 0.0884], ["Si", 0.2472, 0.7481, 0.0894], ["Si", 0.4932, 0.0066, 0.0895], ["Si", 0.7517, 0.2508, 0.0903], ["Si", 0.4985, 0.503, 0.0917], ["Si", 0.7482, 0.7513, 0.0934], ["Si", 0.1218, 0.3733, 0.0404], ["Si", 0.375, 0.1276, 0.0373], ["Si", 0.1168, 0.862, 0.0413], ["Si", 0.3741, 0.6252, 0.0449], ["Si", 0.6244, 0.3806, 0.0462], ["Si", 0.8873, 0.1326, 0.0468], ["Si", 0.6238, 0.8774, 0.05], ["Si", 0.8658, 0.6281, 0.0459], ["Si", 0.0168, 0.2358, 0.9896], ["Si", 0.2185, 0.0092, 0.9985], ["Si", 0.9554, 0.7661, 0.9957], ["Si", 0.2754, 0.4779, 0.9993], ["Si", 0.4929, 0.2847, 0.9955], ["Si", 0.7664, 0.9904, 0.0096], ["Si", 0.5149, 0.7443, 0.004], ["Si", 0.7142, 0.5364, 0.0013], ["O", 0.0307, 0.4533, 0.5054], ["O", 0.8737, 0.5393, 0.5688], ["O", 0.8225, 0.0779, 0.7608], ["O", 0.9785, 0.8042, 0.6261], ["O", 0.765, 0.7825, 0.9001], ["Zr", 0.6216, 0.6325, 0.5433], ["O", 0.7279, 0.7188, 0.5019], ["O", 0.6182, 0.1415, 0.4726], ["O", 0.5376, 0.9964, 0.5977], ["O", 0.8282, 0.4672, 0.7532], ["O", 0.8635, 0.8876, 0.9827], ["Hf", 0.5034, 0.3263, 0.7602], ["O", 0.5219, 0.2394, 0.632], ["O", 0.1803, 0.4033, 0.8628], ["Zr", 0.9717, 0.5032, 0.708], ["O", 0.0263, 0.5813, 0.8691], ["Zr", 0.5025, 0.1135, 0.5498], ["Zr", 0.709, 0.966, 0.7185], ["Zr", 0.3004, 0.7561, 0.5621], ["O", 0.1935, 0.7686, 0.8968], ["Zr", 0.3266, 0.275, 0.6346], ["O", 0.0049, 0.5135, 0.6404], ["O", 0.0931, 0.2772, 0.9425], ["O", 0.1793, 0.1879, 0.7803], ["O", 0.3332, 0.3886, 0.782], ["O", 0.3481, 0.6883, 0.7352], ["O", 0.8711, 0.8815, 0.7055], ["O", 0.1846, 0.6159, 0.5739], ["Zr", 0.7916, 0.2611, 0.7402], ["Zr", 0.1809, 0.0063, 0.7807], ["O", 0.5539, 0.5014, 0.7796], ["O", 0.1823, 0.2299, 0.6766], ["O", 0.0848, 0.452, 0.7749], ["Zr", 0.2103, 0.3233, 0.7363], ["O", 0.6433, 0.3767, 0.7123], ["O", 0.4933, 0.7496, 0.5644], ["Zr", 0.8535, 0.6022, 0.9009], ["O", 0.2543, 0.9745, 0.9458], ["O", 0.0924, 0.9437, 0.7199], ["Hf", 0.4602, 0.8312, 0.7555], ["O", 0.6365, 0.4699, 0.5818], ["O", 0.3783, 0.3683, 0.4706], ["O", 0.9647, 0.3137, 0.7026], ["Zr", 0.5908, 0.4089, 0.6449], ["O", 0.5536, 0.8436, 0.699], ["O", 0.4577, 0.8268, 0.9632], ["O", 0.9977, 0.9701, 0.8036], ["O", 0.6139, 0.641, 0.9854], ["O", 0.8866, 0.1053, 0.6539], ["O", 0.397, 0.4493, 0.6319], ["Zr", 0.0651, 0.8431, 0.858], ["Zr", 0.7827, 0.3528, 0.5616], ["Zr", 0.3611, 0.5977, 0.6729], ["Zr", 0.9572, 0.8142, 0.7606], ["O", 0.6675, 0.1387, 0.6999], ["Zr", 0.6853, 0.5695, 0.7355], ["O", 0.9599, 0.694, 0.9475], ["O", 0.0938, 0.0925, 0.9833], ["O", 0.9526, 0.3002, 0.5783], ["Hf", 0.8886, 0.1092, 0.8264], ["O", 0.0322, 0.6662, 0.7332], ["O", 0.6745, 0.185, 0.5646], ["Hf", 0.0006, 0.9551, 0.6611], ["O", 0.5464, 0.5772, 0.6826], ["O", 0.0256, 0.2013, 0.8598], ["O", 0.9055, 0.7608, 0.8262], ["Zr", 0.0685, 0.4744, 0.5702], ["O", 0.9026, 0.274, 0.7964], ["O", 0.7676, 0.4931, 0.9511], ["O", 0.6554, 0.2403, 0.7871], ["O", 0.0389, 0.0271, 0.5065], ["Zr", 0.3718, 0.8603, 0.907], ["Zr", 0.6893, 0.1271, 0.6314], ["Zr", 0.0162, 0.2453, 0.6391], ["O", 0.4982, 0.963, 0.8706], ["O", 0.5962, 0.9608, 0.777], ["Zr", 0.5858, 0.0807, 0.8298], ["O", 0.531, 0.5383, 0.4977], ["O", 0.7558, 0.313, 0.633], ["O", 0.088, 0.0789, 0.6147], ["O", 0.8773, 0.2492, 0.963], ["O", 0.7543, 0.9623, 0.8424], ["Zr", 0.3302, 0.2997, 0.8473], ["O", 0.342, 0.1622, 0.579], ["O", 0.457, 0.4127, 0.8688], ["O", 0.3808, 0.3792, 0.9828], ["O", 0.3042, 0.7586, 0.4969], ["O", 0.1967, 0.9766, 0.8502], ["O", 0.389, 0.2977, 0.7067], ["O", 0.7049, 0.0407, 0.9624], ["O", 0.8103, 0.5931, 0.6815], ["Zr", 0.2159, 0.5817, 0.8901], ["O", 0.2989, 0.1782, 0.893], ["Zr", 0.1366, 0.1227, 0.9106], ["O", 0.2311, 0.1932, 0.4996], ["Zr", 0.7123, 0.7801, 0.8287], ["O", 0.3731, 0.7462, 0.636], ["O", 0.8816, 0.8756, 0.4703], ["Zr", 0.2005, 0.6138, 0.7696], ["O", 0.1376, 0.7854, 0.7948], ["O", 0.4634, 0.9965, 0.5017], ["O", 0.2972, 0.5984, 0.8254], ["O", 0.7443, 0.1599, 0.8752], ["O", 0.2088, 0.507, 0.7052], ["Zr", 0.5622, 0.829, 0.6273], ["Zr", 0.75, 0.3019, 0.924], ["O", 0.7728, 0.3208, 0.4965], ["Zr", 0.0058, 0.3864, 0.8387], ["O", 0.344, 0.9598, 0.7605], ["Zr", 0.8729, 0.6557, 0.6218], ["O", 0.7062, 0.9445, 0.6485], ["O", 0.4447, 0.1886, 0.8091], ["O", 0.5297, 0.7431, 0.8087], ["O", 0.1711, 0.3372, 0.6005], ["O", 0.4109, 0.6775, 0.893], ["O", 0.2384, 0.9238, 0.5648], ["O", 0.6858, 0.6075, 0.8565], ["O", 0.971, 0.9821, 0.8953], ["O", 0.7522, 0.7397, 0.7617], ["Zr", 0.7934, 0.9576, 0.9133], ["O", 0.2253, 0.5402, 0.9532], ["Zr", 0.4976, 0.5785, 0.8449], ["Zr", 0.1668, 0.0827, 0.5501], ["O", 0.5828, 0.2742, 0.9514], ["O", 0.1259, 0.6327, 0.4637], ["O", 0.853, 0.4146, 0.878], ["O", 0.6981, 0.7154, 0.6059]]}, "definitions": "The barrier for holes is the channel's valence edge less the insulator's, and that for electrons is the insulator's conduction edge less the channel's. By our own rule, the glass's valence edge passes over one filled level for every 20 anions, which in oxides usually puts it 0.2 to 0.7 eV under the highest, and with nitrogen can put it further. Its conduction edge passes over up to as many empty levels that are spread over fewer than ten atoms.", "run_times": ["r²SCAN and HSE06 on the channel's crystal in our DFT code (8 atoms): 26 s on 16 vCPUs (Intel Xeon).", "melt, quench and vibrations of the glass with PET-MAD, 6 runs (99 atoms): 2,124 to 2,845 s each on 4 vCPUs (AMD EPYC).", "r²SCAN relaxation of the glass in our DFT code, 6 runs (99 atoms): 138 to 307 s each on 16 vCPUs (AMD EPYC).", "levels of the glass in our DFT code, once with HSE06 and twice with dielectric-dependent PBE0, 6 runs (99 atoms): 221 to 571 s each on 16 vCPUs (AMD EPYC, Intel Xeon).", "melt and quench of the insulator on the channel with PET-MAD, 10 runs (215 atoms): 540 to 1,748 s each on 16 vCPUs (AMD EPYC, Intel Xeon).", "r²SCAN relaxation of the stack in our DFT code, 10 runs (215 atoms): 128 to 600 s each on 16 vCPUs (AMD EPYC, Intel Xeon)."]}